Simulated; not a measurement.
{"formula": "ZrAg2", "space_group": "I4/mmm", "property": "surface energy and work function", "of": {"face": "(1 0 1)", "termination": "half a plane of Zr, with Ag at 1.08 Å beneath it as cut"}, "method": {"name": "r²SCAN on a slab", "program": "dft", "known_error": "In our r²SCAN tests on four faces of Fe and Ni, work functions were 0.25 to 1.0 eV too low, and Fe's mean surface energy matched measurement; other magnets' are untested."}, "notes": ["The slab was started in the crystal's magnetic order, and no other was tried at the face.", "The surface stress is rough: in our test on one face of a metal, it went from 0.8 to 1.9 N/m with the mesh and the thickness.", "The moments are sizes, for each element's outermost atoms, however deep those lie. Each is within a sphere whose radius is about 0.4 of its atom's shortest bond, so a change in that bond at the face changes the value by that alone.", "The cut leaves half of one plane on each side, and a face that ends in a whole plane can have very different values.", "The cut breaks 29.1 Zr–Ag (2.95 to 2.97 Å), 11.6 Ag–Ag (2.87 Å) and 5.8 Zr–Zr (3.54 Å) bonds per nm², for the two new faces together.", "The slab is bare and stoichiometric. A learned potential (PET-OMat) chose its cut and starting positions, from which r²SCAN relaxed it. A reconstruction may have been missed, and no other thickness was tried.", "The remaining notes are on the crystal's structure and ground state.", "A real form can lie above another if it is made at high pressure or temperature. DFT can also misrank two forms, as r²SCAN puts rutile above anatase, and hcp Co above bcc.", "r²SCAN can give a metal moments that are too large, or that the real one lacks, and can choose the wrong order."], "caution": "The crystal's structure or ground state is in some doubt; see the notes after the results.", "structure": {"cell": {"a": 3.537, "c": 9.062}, "sites": [["Zr", "2a", 0, 0, 0], ["Ag", "4e", 0, 0, 0.3276]], "relaxed_in": "r²SCAN", "starting_structure": "a calculated one from the Materials Project", "slab": {"atoms": 48, "thickness_A": 13.2, "surface_cell": {"a": 3.54, "b": 19.46, "gamma": 90.0}}}, "values": {"surface_energy_J_per_m2": 1.69, "work_function_eV": 3.65, "tensile_surface_stress_averaged_over_directions_N_per_m": 1.2, "outer_atoms_move_out_from_slab_middle_A": {"Zr": -0.29}, "moment_within_spheres_of_topmost_atoms_μB": {"Zr": 0.77}, "their_moment_within_spheres_in_the_crystal_μB": {"Zr": 0.37}}, "ground_state": {"method": "r²SCAN", "program": "dft", "energy_above_hull_meV_per_atom": 37, "magnetic_order": "antiferromagnetic"}, "notes_on_the_results": {"notes": ["Another cut of this face gives 1.69 J/m², as the mean of its two sides.", "The remaining notes are on the crystal's structure and ground state.", "Another structure of this formula, one from Alexandria in space group P6/mmm, lies 17 meV per atom below the crystal."]}, "run_times": {"this_property": ["The learned potential PET-OMat, first guess at the structure, which DFT may not use (6 atoms): 12 s on 4 vCPUs (AMD EPYC).", "The learned potential PET-OMat, screening and relaxations of candidate slabs, 3 runs (at most 96 atoms): from 17 s (1 face) to 3.9 min (12 faces) on 16 vCPUs, summing to 5.0 min.", "r²SCAN relaxation in a fixed cell, 4 runs (spin-polarised, cell with vacuum): from 22 s (12 atoms, 121 k-points, 4 steps) to 7.6 min (48 atoms, 22 k-points, 5 steps) on 16 vCPUs (AMD EPYC), summing to 9.8 min.", "r²SCAN single point, 8 runs (spin-polarised): from 14 s (6 atoms, 2,048 k-points) to 5.2 min (48 atoms, 48 k-points, cell with vacuum) on 16 vCPUs (AMD EPYC), summing to 10 min.", "Together these used 6.8 vCPU-hours.", "These runs were for 4 cuts of its faces together."]}}